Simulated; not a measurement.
{"formula": "BaPt2Ge2", "space_group": "I4/mmm", "property": "orbital make-up of the electronic states", "method": {"name": "r²SCAN, with Löwdin's projections of the states", "program": "our DFT code", "known_error": "In our tests on 61 crystals, our DFT code and VASP agreed within 0.05 eV on a centre and 1 point on a share nine times in ten, but another choice of orbitals often changes a share by 10 to 60% of itself, and typically moves a centre by 0.1 eV, or by 0.3 for an early metal's d and 0.7 for a metal's p."}, "notes": ["Our DFT code projects the states on free atoms' orbitals, made orthogonal by Löwdin's method, and our own script averages over energy, so counts and shares are approximate.", "A shell's centre is the mean energy of the middle 80% of its filled states, over all its element's atoms, and its marks are the means around their 10% and 90% points. Its count includes its share of the bonds, so a formally empty shell has one too.", "Energies are from the Fermi level, and states are counted down to −12 eV, or −17 for Ba 5p, Ge 4s and Ge 4p. A shell may have gaps between its marks, so its centre is a mean and needn't be a level. Weight in a distant band can pull a mark far out, and the centre too.", "Densities of states are of both spins, and are converged to about 5%, except beside narrow peaks and in dips. Those at the Fermi level are averaged over about 0.1 eV, so beside a steep edge they take in its tail.", "The rest of the states lies in shells that aren't named, such as most elements' outer s, or in no orbital, as between the atoms. Most metals' empty p shells aren't projected on, so their neighbours' counts and shares take in part of that weight.", "The empty d shell of Ba is projected on for the shares, and not for the counts.", "The d shell of Ba is wide enough to take in part of the neighbours' states, so its weight at the Fermi level can be too high.", "These states are calculated without spin–orbit coupling, which would split Ba 5p and Pt 5d."], "values": {"filled_shells": {"Ba 5p": {"electrons_per_atom": 6.0, "centre_eV": -13.16, "lower_mark_eV": -13.4, "upper_mark_eV": -11.7}, "Pt 5d": {"electrons_per_atom": 9.0, "centre_eV": -3.45, "lower_mark_eV": -5.1, "upper_mark_eV": -1.8}, "Ge 4s": {"electrons_per_atom": 1.6, "centre_eV": -8.62, "lower_mark_eV": -10.9, "upper_mark_eV": -2.0}, "Ge 4p": {"electrons_per_atom": 2.9, "centre_eV": -3.44, "lower_mark_eV": -7.4, "upper_mark_eV": -0.5}}, "states_at_the_fermi_level_per_eV_per_atom": 0.44, "mean_states_per_eV_per_atom_in_ranges_from_the_fermi_level": {"−1.5 to 0 eV": 0.53, "−0.3 to 0 eV": 0.42, "0 to 0.3 eV": 0.43, "0 to 1.5 eV": 0.42}, "shares_at_the_fermi_level_percent": {"Ge 4p": 41, "Ba 5d": 24, "Pt 5d": 21, "Ge 4s": 3, "the rest": 11}, "states_at_the_fermi_level_per_eV_per_atom_of_its_element": {"Ba 5d": 0.53, "Pt 5d": 0.22, "Ge 4s": 0.031, "Ge 4p": 0.45}}, "structure": {"cell": {"a": 4.561, "c": 10.347}, "sites": [["Ba", "2a", 0, 0, 0], ["Pt", "4e", 0, 0, 0.3563], ["Ge", "4d", 0, 0.5, 0.25]], "relaxed_in": "r²SCAN", "starting_structure": "a calculated one from the Alexandria database"}, "ground_state": {"method": "r²SCAN", "program": "our DFT code", "energy_above_hull_meV_per_atom": 81, "magnetic_order": "none"}, "notes_on_the_results": {"notes": ["Within 1.5 eV of the Fermi level the density of states, per eV and atom and averaged over about 0.1 eV, is highest (0.64) at −1.00 eV. Within 1.5 eV of the Fermi level it is lowest (0.32) at +1.45 eV.", "The remaining notes are on the crystal's structure and ground state.", "The crystal lies 81 meV per atom above another structure of this formula, one from OQMD in space group C2/c."]}, "run_times": {"this_property": ["Our DFT code, r²SCAN single point with density of states, 2 runs (5 atoms, 9×9×9 k-mesh, 16×16×16 k-mesh for the density of states): 41 to 58 s each on 4 vCPUs (Intel Xeon).", "Of these, the runs added for the analysis of the shells (methods run: r²SCAN) used 3.9 vCPU-minutes.", "Of these, the runs added for the analysis of the Fermi level (methods run: r²SCAN) used 2.7 vCPU-minutes.", "A calculation may also rest on runs that weren't added for it."]}}